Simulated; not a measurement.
{"formula": "Zn3PBr2F", "space_group": "Pm", "property": "Bader charges", "method": {"name": "r²SCAN+rVV10, with Bader's analysis of the density", "program": "our DFT code", "known_error": "In our tests on over 100 crystals, our DFT code's and VASP's mean charges of an element differed by 0.01 e in the median, and by about 0.3 e at most, in perchlorates, where our DFT code's match a calculation with all the electrons."}, "notes": ["Sites are numbered by element in the order of the structure's list, and are given only where an element's atoms differ by 0.05 e or more.", "A Bader charge is not an oxidation state: in a salt it's usually smaller, and in an alloy it also counts how the atoms share the space.", "Our own script averages the atoms' charges, and gives any maximum of the density on a bond between two like atoms of a non-metal or metalloid to those atoms.", "The remaining notes are on the crystal's structure and ground state.", "The gap in r²SCAN+rVV10 is typically 20 to 30% too narrow, by our tests."], "values": {"mean_charges_e": {"Zn": 0.91, "P": -0.86, "Br": -0.56, "F": -0.76}, "charges_of_unlike_sites_e": {"Zn1": 0.98, "Zn2": 0.99, "Zn3": 0.76}, "mean_basin_volumes_Å3": {"Zn": 14.8, "P": 27.9, "Br": 36.1, "F": 17.4}}, "structure": {"cell": {"a": 6.433, "b": 3.988, "c": 6.893, "beta": 96.46}, "sites": [["Zn", "1a", 0, 0, 0], ["Zn", "1a", 0.4956, 0, 0.7491], ["Zn", "1b", 0.0287, 0.5, 0.5875], ["P", "1a", 0.1433, 0, 0.7153], ["Br", "1b", 0.0803, 0.5, 0.2174], ["Br", "1b", 0.6265, 0.5, 0.5585], ["F", "1a", 0.6969, 0, 0.9733]], "relaxed_in": "r²SCAN+rVV10", "starting_structure": "a calculated one, made by putting other elements into a structure from the Materials Project or the Crystallography Open Database and relaxing it with the learned potential PET-OMat"}, "ground_state": {"method": "r²SCAN+rVV10", "program": "our DFT code", "energy_above_hull_meV_per_atom": 57, "magnetic_order": "none"}, "notes_on_the_results": {"notes": ["The basins leave out 8% of the cell, where the density is under 0.001 electrons per bohr³."]}, "run_times": {"this_property": ["Our DFT code, r²SCAN+rVV10 single point with Bader charges (7 atoms, 240 k-points): 25 s on 4 vCPUs (Intel Xeon)."]}}